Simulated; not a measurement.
{"formula": "FeP4O11", "space_group": "P-1", "property": "magnetic ordering temperature, exchange couplings and magnons", "method": {"name": "r²SCAN+U (U = 2.5 eV on Fe) fit to collinear orders' energies, with a classical Monte Carlo", "program": "The DFT code and UppASD 6.0.2", "known_error": "On oxides and fluorides with a U it was mostly too low, and came within a quarter of the measured ordering temperature for 7 of 9 in our first test but only 1 of 11 in a second, where it gave 0.1 to 2 times the measured one, and it was far too high for a ferromagnetic iodide."}, "notes": ["These values belong to the calculated collinear order, which may well not be the real one, and another order would have others.", "The couplings are from the energies of collinear orders, with the relaxed crystal held. 14 runs were made, in cells of up to 128 atoms. The k-meshes have 8 to 18 points.", "The Curie–Weiss temperature is much rougher than an ordering temperature, and can have the wrong sign where couplings compete.", "A coupling's neighbours are the number of such pairs that an atom of its first site has, on average.", "With the same couplings, quantum spins S would have mean-field and Curie–Weiss temperatures (S + 1)/S times as large as these classical ones.", "With a U the couplings and magnons may still be too strong. Classical spins order too low, which can hide that in the temperature.", "An element's sites are numbered as they come in the structure.", "The remaining notes are on the crystal's structure and ground state.", "In our tests on oxides, the gap in r²SCAN with a U missed measured ones by 0.5 eV on average, and was about as often too wide as too narrow.", "r²SCAN+U can choose the wrong magnetic order, or give one to a crystal that really has none."], "caution": "Some of these results are doubtful; see the notes after them.", "values": {"curie_temperature_K": 0.67, "mean_field_temperature_K": 1.9, "curie_weiss_temperature_K": -2.0, "model_keeps_the_order": true, "magnon_bandwidth_meV": 0.26, "mean_spins_with_what_they_induce_μB": {"Fe1": 4.0, "Fe2": 4.0}, "chief_couplings": [{"pair": "Fe1–Fe2", "distance_Å": 5.73, "neighbours": 1, "spins": "opposed", "J_meV": -0.05}, {"pair": "Fe1–Fe2", "distance_Å": 5.85, "neighbours": 1, "spins": "opposed", "J_meV": -0.15}, {"pair": "Fe1–Fe2", "distance_Å": 5.95, "neighbours": 1, "spins": "opposed", "J_meV": -0.1}, {"pair": "Fe1–Fe2", "distance_Å": 5.99, "neighbours": 1, "spins": "opposed", "J_meV": -0.21}, {"pair": "Fe1–Fe1", "distance_Å": 6.04, "neighbours": 1, "spins": "parallel", "J_meV": -0.03}]}, "structure": {"cell": {"a": 9.208, "b": 9.269, "c": 10.697, "alpha": 108.88, "beta": 107.73, "gamma": 91.01}, "sites": [["Fe", "2i", 0.2272, 0.2689, 0.0017], ["Fe", "2i", 0.2561, 0.7814, 0.5197], ["P", "2i", 0.09, 0.4466, 0.2527], ["P", "2i", 0.098, 0.2272, 0.4099], ["P", "2i", 0.0976, 0.904, 0.2595], ["P", "2i", 0.2369, 0.5759, 0.8855], ["P", "2i", 0.2641, 0.9126, 0.0569], ["P", "2i", 0.4148, 0.1122, 0.7866], ["P", "2i", 0.4313, 0.25, 0.5727], ["P", "2i", 0.4404, 0.5874, 0.7238], ["O", "2i", 0.0304, 0.7621, 0.5367], ["O", "2i", 0.0543, 0.1888, 0.8026], ["O", "2i", 0.0807, 0.3336, 0.1146], ["O", "2i", 0.0853, 0.0851, 0.2765], ["O", "2i", 0.0873, 0.5315, 0.7535], ["O", "2i", 0.1396, 0.3661, 0.3707], ["O", "2i", 0.1818, 0.8566, 0.1426], ["O", "2i", 0.1864, 0.5963, 0.3162], ["O", "2i", 0.1985, 0.0301, 0.0016], ["O", "2i", 0.2078, 0.9095, 0.3948], ["O", "2i", 0.2376, 0.512, 0.9936], ["O", "2i", 0.2497, 0.2282, 0.5309], ["O", "2i", 0.2642, 0.7587, 0.9358], ["O", "2i", 0.2933, 0.9855, 0.6917], ["O", "2i", 0.3149, 0.64, 0.6314], ["O", "2i", 0.3669, 0.5258, 0.8207], ["O", "2i", 0.3907, 0.2357, 0.9045], ["O", "2i", 0.412, 0.3155, 0.1913], ["O", "2i", 0.4358, 0.9638, 0.1511], ["O", "2i", 0.4789, 0.4272, 0.6311], ["O", "2i", 0.4846, 0.1964, 0.7014], ["O", "2i", 0.4941, 0.1761, 0.461]], "relaxed_in": "r²SCAN+U (U = 2.5 eV on Fe)", "starting_structure": "a measured one from the Crystallography Open Database"}, "ground_state": {"method": "r²SCAN+U", "program": "dft", "energy_above_hull_meV_per_atom": 0, "magnetic_order": "ferrimagnetic", "kind_of_order_is_decided_in_this_method": false}, "notes_on_the_results": {"notes": ["They are fitted to E = −Σ J e·e over pairs of unit vectors, so a positive J favours parallel spins. There are 7 couplings, out to 6.3 Å, which take in those of longer bonds. Of the couplings, 2 are too small to tell from none, and taken as none. The fit misses the energies by 0.01 meV per spin, where those energies span 0.52 meV per spin.", "All of one atom's couplings add up to: Fe1 +0.48, Fe2 +0.51 meV. In such a sum each counts as positive where it favours this order. In the model, parallel spins lie 0.51 meV per spin above this order, with the structure held.", "In the model this order is stable against every small turn, so no spiral, canting or other order lies lower.", "In one direction its order has next to no stiffness, since its layers or chains are hardly coupled or since couplings cancel, and a lone layer or chain of such spins never quite orders. So the Monte Carlo's figure is only an estimate: the temperature at which the order spreads across the finite sample that was simulated, or across one of its layers. Whether and where the real crystal orders would depend on its anisotropy and on quantum fluctuations, which are left out.", "The magnons are from linear spin-wave theory without anisotropy, and long waves travel at 0.19 km/s in the fastest direction. The long waves' speed in the slowest direction couldn't be settled.", "The remaining notes are on the crystal's structure and ground state.", "The magnetic order is undecided, since the lowest states are too close to rank with confidence. Its opposed Fe moments are equal, as in an antiferromagnet, and it counts as ferrimagnetic only because no symmetry relates their sites."]}, "run_times": {"this_property": ["r²SCAN+U single point, 14 runs (spin-polarised): from 40 s (64 atoms, 18 k-points) to 1.8 min (128 atoms, 8 k-points) on 16 vCPUs (AMD EPYC), summing to 18 min.", "UppASD, classical Heisenberg Monte Carlo temperature scan with the model's ground state and spin waves (4 spins and 9 couplings per cell, supercells of some thousands of spins): 26 s on 16 vCPUs (Intel Xeon).", "Together these used 5.0 vCPU-hours."]}}